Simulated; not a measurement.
{"formula": "Rb2CuScCl6", "space_group": "Fm-3m", "property": "band gap", "method": {"name": "HSE06, without phonons or spin–orbit coupling, but for the values that name the coupling", "program": "dft", "known_error": "In our tests on 80 compounds of Cu or Ag, HSE06 missed the measured gap by 0.35 eV on average, and was usually too narrow."}, "notes": ["The remaining notes are on the crystal's structure and ground state.", "r²SCAN binds monovalent Cu in halides too weakly against divalent Cu and the metal, by 0.3 to 0.5 eV for each Cu atom in our tests against measurement. So it makes the real CuCl, CuBr and CuI unstable, and halides with less Cu too stable."], "structure": {"cell": {"a": 9.957}, "sites": [["Rb", "8c", 0.25, 0.25, 0.25], ["Cu", "4a", 0, 0, 0], ["Sc", "4b", 0.5, 0.5, 0.5], ["Cl", "24e", 0.2506, 0, 0]], "relaxed_in": "r²SCAN+rVV10", "starting_structure": "a calculated one from the Open Quantum Materials Database"}, "values": {"band_gap_eV": 3.7, "gap_type": "indirect", "valence_top_at": "L", "conduction_bottom_at": "Γ", "least_direct_gap_eV": 3.75, "least_direct_gap_at": "L", "band_gap_with_spin_orbit_eV": 3.67}, "ground_state": {"method": "r²SCAN+rVV10", "program": "dft", "energy_above_hull_meV_per_atom": 16, "band_gap_eV": 2.07, "magnetic_order": "none"}, "notes_on_the_results": {"notes": ["The gap with spin–orbit coupling is HSE06's, less the 0.03 eV that the coupling takes from the gap in r²SCAN on this structure."]}, "run_times": {"this_property": ["HSE06 single point (10 atoms, 4×4×4 k-mesh): 26 s on 16 vCPUs (Intel Xeon).", "r²SCAN single point, 2 runs (10 atoms): 3 s (4×4×4 k-mesh) and 6 s (6×6×6 k-mesh) on 4 vCPUs (AMD EPYC).", "r²SCAN single point with band energies, 2 runs (10 atoms, 4×4×4 k-mesh): 5 s (bands at 5 k-points) and 7 s (bands at 20 k-points) on 4 vCPUs (AMD EPYC).", "r²SCAN+SOC single point with band energies (10 atoms, 4×4×4 k-mesh, with a search for the band edges over many further k-points): 9 s on 16 vCPUs (Intel Xeon).", "Together these used 11 vCPU-minutes.", "Of these, the runs added for a study of the band edges with spin–orbit coupling (methods run: r²SCAN, r²SCAN+SOC) used 3.8 vCPU-minutes.", "A calculation may also rest on runs that weren't added for it."]}}